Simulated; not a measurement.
{"step": "SiHF2* → SiHF* + F*", "face": "HfSi(210)", "about": "Part of a network of reactions for the thermal atomic layer deposition of HfSi on itself. The slab was cut from the crystal at rev-vdW-DF2's lattice (a = 6.878, b = 3.778, c = 5.234 Å), and is 6.0 Å thick, with its lowest 42% of atoms held and Si outermost. In rev-vdW-DF2 it had the lowest surface energy of 39 endings of 9 low-index faces that aren't polar, each in its smallest cell, at chemical potentials midway between those of the film's equilibria with its two neighbouring solids. In rev-vdW-DF2's tests of this slab with Cl, CO and an adatom, a finer k-mesh than the energies' moved an energy of adsorption by up to 0.004 eV (0.2%), a wider cell (where the site was the same) by 0.009 eV (0.5%), and more held layers by 0.07 eV (4.1%), where the percentages are of those energies' mean size.", "method": "Plane-wave PAW DFT in our DFT code. rev-vdW-DF2 made the structures and vibrations, from starts that learned potentials proposed, and r²SCAN+rVV10, optB88-vdW and RPBE are single points on those structures. optB88-vdW is close kin to rev-vdW-DF2, so their agreement shows little, and RPBE has no dispersion, so it binds large fragments too weakly. A star marks what is adsorbed. Each fragment is alone in its cell on a clean face, where a film that grows is crowded and rough. Energies are electronic, with no zero-point energy unless they say so. The slab is Hf24Si24, with its lowest 20 atoms held, in a cell of 1.07 nm² by 22.5 Å, with a dipole correction. Its k-mesh is 2×2 shifted for structures and 3×3 for energies, which are extrapolated from a Gaussian smearing of 0.2 eV. Each energy had a search for lower electronic states. rev-vdW-DF2's also tested for a magnet, and the other methods have spin only where it found one. Wavenumbers are with the slab held still, so by the reduced mass the stretch of a bond to one of its atoms is too low, by up to about half where that atom is much the lighter. Reactants and products are each at their lowest found, and apart, from runs that aren't among those timed here. Atoms count as bonded within 1.22 times the sum of their covalent radii plus 0.1 Å, and hollows of different stacking aren't told apart.", "search": "The learned potential PET-MAD began 18 scans and 40 guesses with the bonds half made, and refined the lowest, which it also tried at 24 other places. Another learned potential climbed from 32 copies of the lowest tops. DFT tried 4 of the lowest paths, and a lower one may exist. Moves between sites and conformers are taken to be faster than the step. One calculator jumped between all these structures, which is the likely cause of any warning on its trajectory's energy.", "known_errors": ["Against 15 barriers of small molecules on Ru, Rh, Ir and NiAl, derived from measurements (three are those of functionals that match molecular beams, one of them RPBE), the mean absolute error was 0.41 eV (46% of the mean size) in rev-vdW-DF2, 0.50 (55%) in r²SCAN+rVV10, 0.35 (39%) in optB88-vdW and 0.16 (18%) in RPBE. On average rev-vdW-DF2 put the 7 from the gas 0.56 eV (77%) too low, the 5 splittings on the surface 0.29 eV (31%) too low and the 3 recombinations 0.28 eV (22%) too high. In rev-vdW-DF2, 29 differences between them of over 0.2 eV (0.87 on average) were 58% off, and 86% had the right sign. So rev-vdW-DF2 missed our pass mark (0.2 eV and 25%, with differences under 50% off and 85% right in sign). RPBE met it. Trends between faces are barely tested. No measured case had a halogen, a precursor or a large ligand, or was on Mo or a silicide.", "A random 162 steps were searched again on PET-MAD alone, about three times as hard and from another seed. In rev-vdW-DF2 its top was over 0.1 eV lower (about 14% of a typical barrier) in 24, and that much higher in 11. Only 10 of the lower ones were converged saddles that lead to the products, and those were at most 0.5 eV lower.", "As a test of the program alone, VASP made r²SCAN+rVV10 single points on the same structures for 1099 steps of smaller fragments without spin. Its barriers differed from our DFT code's by a mean 0.004 eV (0.6% of their mean size), and by at most 0.03."], "outcome": "The top is a saddle that was converged on DFT's forces, with a negative curvature along its mode. DFT relaxations from its two sides gave the structures before and after it. Those could stop at 0.05 eV/Å, so either may be a shelf and no true minimum.", "top_above_the_reactants_eV": {"rev-vdW-DF2": 0.24, "r²SCAN+rVV10": 0.35, "optB88-vdW": 0.24, "RPBE": 0.3, "range": "0.11 eV, 39% of their mean size (0.11 eV without RPBE)"}, "reaction_energy_eV": {"rev-vdW-DF2": -0.24, "r²SCAN+rVV10": -0.19, "optB88-vdW": -0.24, "RPBE": -0.26, "range": "0.07 eV, 30% of their mean size (0.05 eV without RPBE)", "signs": "agree"}, "rates": {"about": "By transition-state theory, at kT/h over the highest in free energy of the top and the two sides, with no tunnelling, diffusion or count of equivalent paths. Where two fragments meet, a constant is per site, and is to be multiplied by both coverages. The adsorbate's atoms vibrate harmonically on a rigid slab, with imaginary modes and those under 50 cm⁻¹ raised to that, which understates the entropy of what is loosely bound.", "°C": [200, 300, 400], "forward": {"rev-vdW-DF2_zero_point_change_to_the_top_eV": -0.04, "rev-vdW-DF2_prefactor_over_the_top_at_300_°C_per_s": "3.5e+12", "log10_rate_constant_per_s": {"rev-vdW-DF2": [10.3, 10.7, 11.0], "r²SCAN+rVV10": [9.2, 9.8, 10.3], "optB88-vdW": [10.3, 10.7, 11.0], "RPBE": [9.7, 10.2, 10.6], "range": [1.1, 0.9, 0.7], "range_without_RPBE": [1.1, 0.9, 0.7]}}, "backward": {"rev-vdW-DF2_zero_point_change_to_the_top_eV": 0.0, "rev-vdW-DF2_prefactor_over_the_top_at_300_°C_per_s": "4.6e+12", "log10_rate_constant_per_s": {"rev-vdW-DF2": [7.6, 8.5, 9.1], "r²SCAN+rVV10": [6.9, 7.9, 8.7], "optB88-vdW": [7.5, 8.4, 9.1], "RPBE": [6.7, 7.8, 8.5], "range": [0.9, 0.7, 0.6], "range_without_RPBE": [0.7, 0.6, 0.4]}}}, "in_rev-vdW-DF2": {"apart": {"SiHF2*": "Si to 2 Hf; F to 1 Hf", "F*": "F to 1 Hf", "SiHF*": "F to 1 Hf; Si to 2 Hf and 1 Si"}, "along_the_path": {"before": {"eV_against_the_top_on_the_structures_mesh": -0.24, "parting_F1–Si2_Å": 1.76, "bonded": "F to 1 Hf (×2); Si to 2 Hf"}, "top": {"eV_against_the_top_on_the_structures_mesh": 0.0, "parting_F1–Si2_Å": 2.39, "bonded": "F to 1 Hf (×2); Si to 3 Hf"}, "after": {"eV_against_the_top_on_the_structures_mesh": -0.34, "parting_F1–Si2_Å": 3.98, "bonded": "F to 1 Hf (×2); Si to 2 Hf and 1 Si"}}, "at_the_top": {"bonds_to_the_slab_Å": {"F1–Hf(s)": [2.0], "Si2–Hf(s)": [2.56, 3.32, 3.36], "F4–Hf(s)": [2.43]}, "own_bonds_Å": {"Si2–H3": 1.5, "Si2–F4": 1.72}, "bader_charge_e": -0.94, "bader_charges_e": {"F1": -0.74, "Si2": 1.3, "H3": -0.62, "F4": -0.88}, "work_function_eV": {"clean": 4.4, "with_it": 4.66}, "d_band_centre_of_the_bonded_atoms_when_clean_eV": 1.4, "largest_move_of_a_slab_atom_Å": 0.34, "wavenumbers_cm-1": "142i 94 108 142 164 209 286 434 573 600 791 2092", "structure_Å": "F1 0.00 0.00 1.78; Si2 2.08 -1.16 1.55; H3 2.18 -0.75 2.99; F4 1.72 -2.82 1.84; Hf(s) -0.24 0.62 -0.11; Hf(s) 2.72 -0.65 -0.88; Hf(s) 2.08 -3.91 -0.30"}}, "run_times": ["a search for a fragment's poses with the learned potential PET-MAD (52 atoms): 159 s on 16 vCPUs (AMD EPYC).", "a search for a step's saddles with the learned potential PET-MAD (52 atoms): 528 s on 16 vCPUs (AMD EPYC).", "rev-vdW-DF2 search for a saddle and its ends in our DFT code, with the learned potential PET-MAD choosing the steps, 2 runs (52 atoms): 408 to 412 s each on 16 vCPUs (AMD EPYC, Intel Xeon).", "rev-vdW-DF2 relaxation of a slab in our DFT code (48 atoms): 69 s on 16 vCPUs (Intel Xeon).", "rev-vdW-DF2 single point on a slab in our DFT code, with a search for lower electronic states, 3 runs (48 to 52 atoms): 25 to 360 s each on 16 vCPUs (Intel Xeon).", "r²SCAN+rVV10 single point on a slab in our DFT code, with a search for lower electronic states, 2 runs (48 to 52 atoms): 90 to 98 s each on 16 vCPUs (AMD EPYC).", "optB88-vdW single point on a slab in our DFT code, with a search for lower electronic states, 2 runs (48 to 52 atoms): 40 to 50 s each on 16 vCPUs (AMD EPYC).", "RPBE single point on a slab in our DFT code, with a search for lower electronic states, 2 runs (48 to 52 atoms): 24 to 81 s each on 16 vCPUs (AMD EPYC, Intel Xeon).", "searches for saddles and their ends with a learned potential, and not DFT (52 atoms): 13 s on one shared H100.", "rev-vdW-DF2 force constants of an adsorbate by finite differences in our DFT code (52 atoms): 535 s on 16 vCPUs (Intel Xeon)."]}